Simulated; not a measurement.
{"material": "amorphous La₁O₁.₂₉N₀.₁₄ on GaN", "family": "amorphous insulators on GaN and silicon carbide", "design": {"channel": "GaN", "host": "La", "guest": null, "share": 0.3, "nitrogen": 0.1}, "what": "one cell of amorphous La₁O₁.₂₉N₀.₁₄", "formula": "La37N5O48", "method": "Quenched from the melt with the learned potential PET-MAD, which also gave the vibrations, and relaxed with its cell in r²SCAN (our DFT code). The gap with vibrations is from one snapshot, so its difference from the gap at rest is noisy. A gap is at Γ. It passes over one filled level for every 20 anions, and up to as many empty ones that are spread over fewer than ten atoms. The optical permittivity is from r²SCAN in VASP.", "check_against_measurements": {"summary": "Barriers for holes were compared with 18 photoemission values from three groups, mostly of simple oxides on GaN. A change of insulator within one group's values was 0.63 eV off, against 1.03 eV for predicting no change, but among the metal oxides alone it was hardly better than predicting no change. Barriers for electrons failed the same check (1.6 eV off, no better than no change), and oxynitrides, the interface's own dipole and the other properties are unchecked.", "properties": {"barrier for holes": {"bar": "missed, with an error in a change of 0.63 eV, where 0.5 was allowed and predicting no change gives 1.03", "least_change_taken_as_resolved": "0.65 eV"}}, "failed": {"barrier for electrons": "an error in a change of 1.63 eV, against a bar of 0.50 and 1.60 for predicting no change"}}, "known_limit": "Against 12 measured cases on GaN and SiC, ten of this method's conduction edges were within about 0.8 eV, as often high as low. MgO's was about 3 eV too low, and that of an oxide of Al and Ti 1.5 eV too high. So a change in the barrier for electrons between insulators was no better than predicting none.", "caveats": ["By our own rule, a cell is partly crystallised if its cations' strongest Bragg peak is over half a perfect crystal's. Glassy ones have 0.15 to 0.4 of it, and some lie between.", "The hybrid's gaps of these glasses can miss those of real films by about 2 eV either way. Silica's is 9.9 eV against a measured 8.9 (Afanas'ev and Stesmans, 2000), and MgO's barriers on GaN are 2.3 eV for holes and 0.1 for electrons, against a measured 1.2 and 2.8 (Supardan and colleagues, 2019)."], "quench_ps": 13.8, "partly_crystallised": false, "density_g_cm3": 5.958, "optical_permittivity_zz": 4.449, "gap_ev": {"r2scan": 2.683, "hse06": 3.488, "dielectric_dependent_pbe0": 4.031, "dielectric_dependent_pbe0_with_vibrations": 3.857}, "cations": {"La": {"anions_around": 5.973, "median_bond_angstrom": 2.459}}, "largest_force_left_ev_angstrom": 0.031, "structure_from_learned_potential": {"lattice_angstrom": [[11.8, 0.0, 0.0], [0.0, 11.8, 0.0], [0.0, 0.0, 11.8]], "sites_fractional": [["La", 0.3977, 0.9613, 0.7335], ["La", 0.032, 0.8165, 0.145], ["La", 0.6929, 0.8583, 0.1475], ["O", 0.6551, 0.5566, 0.2791], ["O", 0.3521, 0.1244, 0.172], ["O", 0.3894, 0.6046, 0.1054], ["N", 0.2028, 0.3664, 0.1257], ["O", 0.1521, 0.6597, 0.2062], ["La", 0.6358, 0.6987, 0.6999], ["O", 0.4861, 0.3511, 0.2678], ["La", 0.278, 0.0364, 0.3702], ["O", 0.5832, 0.058, 0.7015], ["O", 0.1374, 0.9326, 0.9893], ["O", 0.8653, 0.302, 0.5246], ["La", 0.0636, 0.0708, 0.865], ["O", 0.5781, 0.1144, 0.3916], ["O", 0.7478, 0.8595, 0.6569], ["O", 0.1303, 0.5744, 0.8481], ["O", 0.8397, 0.0631, 0.8705], ["La", 0.0993, 0.6125, 0.406], ["O", 0.3352, 0.5735, 0.3912], ["O", 0.0004, 0.8125, 0.7232], ["La", 0.4948, 0.6968, 0.9687], ["La", 0.1141, 0.8798, 0.5667], ["La", 0.3364, 0.7378, 0.2517], ["O", 0.7309, 0.8639, 0.3575], ["O", 0.5262, 0.2847, 0.9977], ["La", 0.6074, 0.4333, 0.1323], ["O", 0.6336, 0.5369, 0.9691], ["La", 0.5248, 0.4154, 0.8322], ["N", 0.1725, 0.6745, 0.6006], ["La", 0.8408, 0.1306, 0.0847], ["N", 0.3951, 0.3428, 0.6755], ["La", 0.8329, 0.6145, 0.9884], ["O", 0.4688, 0.604, 0.7719], ["O", 0.3507, 0.817, 0.8961], ["La", 0.9967, 0.6119, 0.6896], ["O", 0.1895, 0.2151, 0.8554], ["O", 0.9948, 0.2198, 0.0042], ["La", 0.0099, 0.3507, 0.1689], ["O", 0.9734, 0.7597, 0.9623], ["La", 0.7483, 0.2351, 0.3814], ["O", 0.2298, 0.8992, 0.2111], ["O", 0.3646, 0.0865, 0.5814], ["N", 0.6577, 0.6077, 0.5292], ["La", 0.3645, 0.7106, 0.5463], ["La", 0.832, 0.1727, 0.6874], ["O", 0.8782, 0.3642, 0.7623], ["O", 0.085, 0.415, 0.3483], ["O", 0.8368, 0.7129, 0.1676], ["La", 0.2348, 0.2196, 0.6562], ["La", 0.3321, 0.9565, 0.0512], ["O", 0.6457, 0.2806, 0.748], ["La", 0.2098, 0.543, 0.04], ["La", 0.1542, 0.7868, 0.854], ["La", 0.5215, 0.2174, 0.5876], ["O", 0.9769, 0.4784, 0.0269], ["La", 0.537, 0.1601, 0.2046], ["O", 0.8836, 0.9599, 0.1671], ["O", 0.6411, 0.3561, 0.496], ["O", 0.7999, 0.0752, 0.5022], ["O", 0.9322, 0.1898, 0.2943], ["La", 0.6062, 0.126, 0.8875], ["La", 0.794, 0.674, 0.3778], ["La", 0.0416, 0.2463, 0.4607], ["N", 0.2899, 0.8497, 0.4478], ["La", 0.6384, 0.9484, 0.5226], ["O", 0.0232, 0.1505, 0.6809], ["La", 0.8373, 0.8598, 0.8269], ["La", 0.2868, 0.3777, 0.3069], ["O", 0.8173, 0.6348, 0.7793], ["O", 0.9894, 0.79, 0.3846], ["La", 0.3198, 0.257, 0.9973], ["O", 0.7251, 0.2746, 0.1784], ["O", 0.9227, 0.5698, 0.5083], ["O", 0.4192, 0.0747, 0.905], ["O", 0.3312, 0.4363, 0.9123], ["O", 0.0905, 0.0387, 0.4385], ["La", 0.7776, 0.4515, 0.6117], ["O", 0.1951, 0.9537, 0.7382], ["O", 0.6901, 0.7869, 0.9551], ["O", 0.6553, 0.0499, 0.0782], ["La", 0.2805, 0.5077, 0.7241], ["La", 0.9104, 0.976, 0.3658], ["La", 0.0364, 0.3663, 0.8585], ["O", 0.4803, 0.8343, 0.131], ["O", 0.2388, 0.2353, 0.4298], ["O", 0.5024, 0.8318, 0.6255], ["O", 0.1299, 0.3936, 0.6718], ["La", 0.5357, 0.5002, 0.4195]]}, "structure_after_r2scan": {"lattice_angstrom": [[11.982, 0.056, -0.011], [0.056, 12.236, -0.137], [-0.011, -0.137, 11.365]], "sites_fractional": [["La", 0.3964, 0.9633, 0.7238], ["La", 0.0282, 0.8122, 0.1485], ["La", 0.6905, 0.8639, 0.1467], ["O", 0.6648, 0.546, 0.2792], ["O", 0.3527, 0.118, 0.178], ["O", 0.3668, 0.6245, 0.0892], ["N", 0.2041, 0.3679, 0.131], ["O", 0.1463, 0.662, 0.2083], ["La", 0.6367, 0.6999, 0.706], ["O", 0.4865, 0.3535, 0.266], ["La", 0.2788, 0.0382, 0.3738], ["O", 0.5812, 0.0575, 0.699], ["O", 0.133, 0.9293, 0.9867], ["O", 0.8696, 0.3055, 0.5228], ["La", 0.068, 0.0711, 0.8589], ["O", 0.5841, 0.1178, 0.3899], ["O", 0.7484, 0.853, 0.6622], ["O", 0.127, 0.5629, 0.8416], ["O", 0.8447, 0.0623, 0.8686], ["La", 0.0984, 0.6057, 0.4077], ["O", 0.3356, 0.5745, 0.3968], ["O", 0.0004, 0.8275, 0.7259], ["La", 0.4897, 0.6979, 0.9659], ["La", 0.1158, 0.8739, 0.5547], ["La", 0.3302, 0.7407, 0.2533], ["O", 0.7296, 0.8639, 0.3591], ["O", 0.5223, 0.2855, 0.9963], ["La", 0.617, 0.4248, 0.1303], ["O", 0.6244, 0.5386, 0.9692], ["La", 0.5188, 0.4175, 0.828], ["N", 0.1714, 0.6759, 0.6036], ["La", 0.8446, 0.127, 0.0848], ["N", 0.3979, 0.342, 0.6618], ["La", 0.8305, 0.6125, 0.9909], ["O", 0.4611, 0.6011, 0.7608], ["O", 0.3527, 0.8235, 0.8864], ["La", 0.994, 0.6342, 0.7019], ["O", 0.1925, 0.212, 0.8573], ["O", 0.9935, 0.2192, 0.0022], ["La", 0.0149, 0.3459, 0.1705], ["O", 0.976, 0.7441, 0.9581], ["La", 0.7528, 0.2351, 0.3814], ["O", 0.232, 0.895, 0.2113], ["O", 0.3722, 0.0889, 0.5702], ["N", 0.6622, 0.6082, 0.5319], ["La", 0.3648, 0.7098, 0.5557], ["La", 0.8281, 0.1827, 0.6944], ["O", 0.8719, 0.3646, 0.7674], ["O", 0.0885, 0.4136, 0.3583], ["O", 0.833, 0.7144, 0.1691], ["La", 0.2481, 0.2188, 0.6556], ["La", 0.3327, 0.9564, 0.0512], ["O", 0.639, 0.2745, 0.7561], ["La", 0.1992, 0.5387, 0.0387], ["La", 0.1612, 0.7922, 0.8512], ["La", 0.529, 0.2167, 0.5829], ["O", 0.9751, 0.4732, 0.0324], ["La", 0.5348, 0.1634, 0.2044], ["O", 0.8813, 0.9564, 0.1639], ["O", 0.6463, 0.3595, 0.4999], ["O", 0.7981, 0.0793, 0.5091], ["O", 0.9295, 0.183, 0.2925], ["La", 0.5992, 0.1284, 0.8894], ["La", 0.7923, 0.6792, 0.3781], ["La", 0.0441, 0.2454, 0.4718], ["N", 0.295, 0.8513, 0.4595], ["La", 0.6412, 0.9479, 0.5281], ["O", 0.0183, 0.1669, 0.6873], ["La", 0.8391, 0.868, 0.8351], ["La", 0.2874, 0.3768, 0.3185], ["O", 0.8127, 0.6208, 0.7757], ["O", 0.9899, 0.7977, 0.3827], ["La", 0.3203, 0.2593, 0.0005], ["O", 0.7264, 0.2693, 0.1728], ["O", 0.9247, 0.5796, 0.5099], ["O", 0.4164, 0.076, 0.9046], ["O", 0.3268, 0.431, 0.9061], ["O", 0.0904, 0.0382, 0.4403], ["La", 0.7897, 0.4603, 0.6098], ["O", 0.1968, 0.9549, 0.7346], ["O", 0.693, 0.783, 0.9514], ["O", 0.656, 0.049, 0.0807], ["La", 0.2725, 0.5012, 0.7134], ["La", 0.9103, 0.9802, 0.3701], ["La", 0.0361, 0.3599, 0.8503], ["O", 0.4793, 0.8341, 0.1308], ["O", 0.2367, 0.2297, 0.4263], ["O", 0.5078, 0.8308, 0.6275], ["O", 0.1346, 0.3794, 0.6569], ["La", 0.5421, 0.4999, 0.4256]]}, "run_times": ["r²SCAN and HSE06 on the channel's crystal in our DFT code (4 atoms): 11 s on 16 vCPUs (Intel Xeon).", "melt, quench and vibrations of the glass with PET-MAD, 6 runs (90 atoms): 1,530 to 3,086 s each on 4 vCPUs (AMD EPYC).", "r²SCAN relaxation of the glass in our DFT code, 6 runs (90 atoms): 169 to 448 s each on 16 vCPUs (AMD EPYC, Intel Xeon).", "levels of the glass in our DFT code, once with HSE06 and twice with dielectric-dependent PBE0, 6 runs (90 atoms): 265 to 980 s each on 16 vCPUs (AMD EPYC, Intel Xeon).", "melt and quench of the insulator on the channel with PET-MAD, 10 runs (274 atoms): 891 to 1,240 s each on 16 vCPUs (Intel Xeon).", "r²SCAN relaxation of the stack in our DFT code, 10 runs (364 atoms): 626 to 1,572 s each on 16 vCPUs (Intel Xeon)."]}